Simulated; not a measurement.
{"material": "A free film of anatase (I4₁/amd) TiO2 with (001) faces, 6 layers of cations thick, in a 2×2 cell, at its crystal's own lattice, with 6 × (H2O taken up) on each face of the cell", "series": ["A free film of anatase (I4₁/amd) TiO2 with (001) faces, 6 layers of cations thick, in a 2×2 cell, at its crystal's own lattice, with n × (H2O taken up) on each face of the cell. What changes is the number n.", "A free film of anatase (I4₁/amd) TiO2 with (001) faces, 6 layers of cations thick, in a 2×2 cell, at its crystal's own lattice, with both faces ended alike. What changes is the ending."], "method": "Plane-wave PAW DFT in VASP 6.6.1, with static nuclei and a 600 eV cutoff, on a neutral periodic film of Ti24O60H24 with 14 Å of vacuum and a dipole correction. It was cut from the crystal's r²SCAN+rVV10 structure (indexed on a cell of 3.775, 3.775 and 9.530 Å at 90.0°, 90.0° and 90.0°), with a face of 7.549 × 7.549 Å at 90.0°. Energies are on a 1×2 k-mesh that is shifted off Γ. Levels are on a 2×2 one with Γ, which can miss a band's edge, and so are HSE06's energies, as differences from r²SCAN+rVV10's. One-shot HSE06 is HSE06's energy and levels on r²SCAN+rVV10's orbitals, without self-consistency. There is no vibrational energy, substrate or electrode. The learned potential PET-MAD, with an electrostatic term of ours, relaxed 836 arrangements of a face on 1 cut of the crystal, with the inside held, and then 48 whole films. It also relaxed 2 starts made from the forms that like films take at another thickness or strain, in a smaller cell or in a like compound. With steps from PET-MAD, r²SCAN+rVV10 relaxed 6 structures, and this is the lowest that keeps the phase. The others ended +0.02, +0.07, +0.15, +0.16 and +0.19 eV from it. No larger cell was searched, and no other phase unless this film or a like one fell into it. Its cations were cut only as they can be in the face's smallest cell. Every atom was free, with no symmetry. The other functionals' values are single points on that structure and on its crystal's. By our own marks, a film keeps its phase if at most a twentieth of its middle layers' bonds break, as few are new, and as vectors they lie within 0.35 Å of the crystal's on average. A bond that moves by over 1.2 Å counts as broken.", "known_errors": ["r²SCAN+rVV10's adsorption energies of water, with no vibrations, against 10 heats measured on oxides' powders: 39% off on average (our mark is 25%), and 10 are too large in size; the changes between them are 59% off (mark 50%), and 26 of 33 go the right way. This missed our marks.", "r²SCAN+rVV10's adsorption energies of water and ammonia, with no vibrations, against 6 from thermal desorption off single faces of TiO2 and MgO: 24% off on average (our mark is 25%), and 5 are too large in size; the changes between them are 40% off (mark 50%), and 6 of 6 go the right way. This met our marks.", "r²SCAN+rVV10's surface energies with water, against 7 measured on powders: 62% off on average (our mark is 25%), and 0 are too large in size; the changes between them are 92% off (mark 50%), and 13 of 17 go the right way. This missed our marks.", "The crystals' ionisation energies in HSE06, one-shot or self-consistent, against 9 from photoemission on oxides and GaN: 7% off on average (our mark is 10%), and 3 are too large in size; the changes between them are 71% off (mark 50%), and 24 of 27 go the right way. This missed our marks.", "A search with twice the effort, from another seed, found a lower form, by over 0.02 J/m², in 3 of 34 films with an ending or moved ions that keep their phase. The largest gain was 0.09 J/m², or 8% of their mean surface energy.", "The records give the forms so found, but a film with no such start may have missed as much.", "With hydrogen on the faces, the levels depend on which of several nearly tied arrangements is lowest. In 33 of our first 94 watered films with several forms, those within 0.1 eV of each other differed by over 0.5 eV in the vacuum's step, and by up to 1.9 eV, or 30% of an ionisation energy.", "In PBEsol, Quantum ESPRESSO's energies for each area differ from VASP's by 1.1% on average, in 82 of our bare films.", "On average over the 83 of our bare TiO2 films that had both, one-shot HSE06 differs from self-consistent HSE06 by 1.2% in the energy for each area, -0.04 eV (-0.4%) in the ionisation energy and +0.40 eV (+10.1%) in the gap.", "All these functionals put the anatase, brookite and α-PbO₂-type crystals under rutile, but calorimetry has the first two 27 and 7 meV per cation over it (Ranade et al., 2002), so comparisons of TiO2's phases are biased against rutile."], "doubts": ["Some of these results are doubtful; see the notes after them."], "thickness_at_the_crystal's_density_nm": 1.43, "r²SCAN+rVV10_phase": "Of the 72 bonds that its middle has as cut, it has broken 0, and it has made 0 new. As vectors they lie 0.03 Å from the crystal's. The coordination there is 6.0. So it keeps its phase.", "energies": {"about": "The film's energy over that of its crystal and the gases, for the area of its two faces, so it's their mean. The cell takes up 12 H2O, as free molecules at 0 K.", "surface_energy_J_per_m2": {"r²SCAN+rVV10": -0.502, "r²SCAN": -0.458, "PBEsol": -0.54, "LDA": -0.942, "one-shot HSE06": -0.272}, "the_compound's_usual_phase": "rutile (P4₂/mnm)", "the_film's_energy_over_that_phase's_crystal_and_the_gases_meV_per_cation": {"r²SCAN+rVV10": -153.2, "r²SCAN": -178.3, "PBEsol": -223.5, "LDA": -315.1, "one-shot HSE06": -171.1}, "its_own_crystal's_part_of_that_meV_per_cation": {"r²SCAN+rVV10": -4.3, "r²SCAN": -42.5, "PBEsol": -63.4, "LDA": -35.8, "one-shot HSE06": -90.5}, "coverage": "10.53 × (H2O taken up) per nm²", "energy_of_the_change_from_the_bare_film_eV": {"for": "each (H2O taken up)", "r²SCAN+rVV10": -1.104, "r²SCAN": -0.97, "PBEsol": -0.972, "LDA": -1.346, "one-shot HSE06": -0.804, "methods_agree_on_the_sign": "yes"}}, "r²SCAN+rVV10_stress": {"about": "The film's stress beyond its crystal's, as the mean of its two faces. It's positive where a face would shrink, and x is along the cell's first axis.", "surface_stress_N_per_m": {"xx": 1.09, "yy": -0.06, "xy": -0.12}}, "levels_eV": {"the_top's_vacuum_over_the_bottom's": {"r²SCAN+rVV10": -0.07, "r²SCAN": -0.07, "PBEsol": -0.08, "LDA": -0.09}, "about_the_edges": "Against the vacuum beside each face. The film's own edges are its last filled and first empty levels, wherever in the film they lie. The crystal's edges are those of the bulk, placed by the mean potential at the middle layers' cations, so they leave out surface states and confinement.", "the_film's_own_edges": {"r²SCAN+rVV10": {"top": {"ionisation_energy": 6.13, "electron_affinity": 3.67}, "bottom": {"ionisation_energy": 6.2, "electron_affinity": 3.74}, "gap": 2.46}, "one-shot HSE06": {"top": {"ionisation_energy": 6.84, "electron_affinity": 2.85}, "bottom": {"ionisation_energy": 6.91, "electron_affinity": 2.91}, "gap": 3.99}}, "the_crystal's_edges": {"r²SCAN+rVV10": {"top": {"ionisation_energy": 6.27, "electron_affinity": 3.72}, "bottom": {"ionisation_energy": 6.33, "electron_affinity": 3.79}, "gap": 2.55}, "one-shot HSE06": {"top": {"ionisation_energy": 6.96, "electron_affinity": 2.9}, "bottom": {"ionisation_energy": 7.02, "electron_affinity": 2.97}, "gap": 4.06}}, "change_in_the_crystal's_ionisation_energy_from_the_bare_film_as_the_faces'_mean": {"r²SCAN+rVV10": -0.92, "one-shot HSE06": -0.92, "methods_agree_on_the_sign": "yes"}}, "r²SCAN+rVV10_structure": {"about": "Coordinations are Hoppe's effective ones, with their weighted bond lengths. An anion's charge is Bader's, with its hydrogens'. A face's anions are those down to 1.2 Å under its outer layer of cations.", "space_group_within_0.05_A": "P1", "its_cut_leaves_two_like_faces": true, "the_crystal": {"coordination": 6.0, "bond_A": 1.945, "bader_charge_e": 2.36, "anions": ["16 O on 3 cations at 1.95 Å, -1.18 e"]}, "layers_of_cations_from_the_top": {"coordination": [5.6, 5.9, 6.0, 6.0, 5.9, 5.6], "bond_A": [1.938, 1.946, 1.944, 1.944, 1.947, 1.942], "bader_charge_e": [2.36, 2.36, 2.36, 2.36, 2.36, 2.36]}, "spacings_between_them_A": [2.37, 2.375, 2.383, 2.377, 2.383], "their_changes_from_the_crystal's_percent": [-0.5, -0.3, 0.0, -0.2, 0.0], "each_face's_anions_and_any_foreign_ones_inside": {"top": ["2 O on 2 cations at 1.83 Å, -1.12 e", "4 O on 3 cations at 1.97 Å, -1.20 e", "2 OH on 1 cation at 1.93 Å, -0.61 e", "2 OH on 2 cations at 2.05 Å, -0.64 e", "2 OH2 on 0 cations, -0.01 e", "2 OH2 on 1 cation at 2.13 Å, +0.02 e"], "bottom": ["2 O on 2 cations at 1.85 Å, -1.13 e", "4 O on 3 cations at 1.97 Å, -1.19 e", "2 OH on 1 cation at 1.94 Å, -0.63 e", "2 OH on 2 cations at 2.05 Å, -0.63 e", "2 OH2 on 0 cations, +0.01 e", "2 OH2 on 1 cation at 2.13 Å, +0.03 e"]}, "cell_A": [[7.549, 0.0, 0.0], [0.0, 7.549, 0.0], [0.0, 0.0, 34.0]], "fractional_positions": {"H": "0.5393 0.7882 0.7945; 0.6225 0.8704 0.7553; 0.7772 0.0911 0.7497; 0.3413 0.8982 0.7483; 0.6631 0.4070 0.7483; 0.3215 0.1013 0.7476; 0.6711 0.6133 0.7475; 0.3105 0.6103 0.7471; 0.3986 0.3556 0.7465; 0.5227 0.2225 0.7245; 0.0662 0.2481 0.6906; 0.5591 0.7483 0.6828; 0.6924 0.7489 0.3288; 0.1802 0.2511 0.3123; 0.6599 0.2221 0.2676; 0.4742 0.8074 0.2661; 0.8235 0.5910 0.2655; 0.8633 0.3909 0.2596; 0.9985 0.8686 0.2588; 0.8310 0.1270 0.2538; 0.4539 0.4604 0.2534; 0.4107 0.0060 0.2517; 0.1601 0.1000 0.2450; 0.2496 0.1565 0.2055", "O": "0.5301 0.7808 0.7664; 0.4894 0.2572 0.7510; 0.2640 0.9921 0.7381; 0.7330 0.5072 0.7379; 0.2691 0.5009 0.7357; 0.7524 0.9836 0.7356; 0.7827 0.2512 0.6863; 0.1930 0.2471 0.6855; 0.2887 0.7525 0.6828; 0.6882 0.7485 0.6816; 0.9971 0.5322 0.6668; 0.4972 0.0375 0.6668; 0.4946 0.4644 0.6661; 0.9964 0.9682 0.6660; 0.7487 0.4898 0.6194; 0.7486 0.0076 0.6189; 0.2489 0.9944 0.6188; 0.2471 0.5043 0.6187; 0.5035 0.7490 0.5969; 0.0031 0.2491 0.5965; 0.9916 0.7494 0.5951; 0.4921 0.2496 0.5951; 0.5000 0.9991 0.5497; 0.9995 0.4992 0.5495; 0.4988 0.4996 0.5495; 0.9989 0.9993 0.5493; 0.7489 0.2495 0.5264; 0.2490 0.7495 0.5262; 0.2489 0.2491 0.5257; 0.7489 0.7491 0.5256; 0.9989 0.2501 0.4799; 0.4990 0.7503 0.4798; 0.4986 0.2483 0.4791; 0.9989 0.7485 0.4790; 0.7463 0.4995 0.4561; 0.2482 0.9992 0.4559; 0.7495 0.9991 0.4558; 0.2492 0.4993 0.4558; 0.7610 0.2494 0.4106; 0.2596 0.7493 0.4098; 0.2411 0.2493 0.4091; 0.7439 0.7493 0.4087; 0.4983 0.4836 0.3865; 0.0013 0.9936 0.3863; 0.5015 0.0171 0.3861; 0.9992 0.5049 0.3858; 0.7497 0.4600 0.3399; 0.2530 0.9734 0.3392; 0.7562 0.0337 0.3386; 0.2524 0.5207 0.3384; 0.5638 0.7490 0.3299; 0.9660 0.7462 0.3225; 0.0534 0.2514 0.3173; 0.4776 0.2437 0.3137; 0.4963 0.5516 0.2709; 0.4858 0.9356 0.2701; 0.9198 0.5075 0.2684; 0.0028 0.9886 0.2683; 0.7526 0.2279 0.2479; 0.2703 0.1506 0.2333", "Ti": "0.2526 0.5137 0.6795; 0.7562 0.0104 0.6789; 0.7553 0.4884 0.6756; 0.2528 0.9890 0.6752; 0.4937 0.4964 0.6081; 0.5024 0.0023 0.6075; 0.0018 0.5017 0.6074; 0.9952 0.9974 0.6073; 0.4998 0.7487 0.5383; 0.9997 0.2493 0.5381; 0.4980 0.2500 0.5375; 0.9982 0.7493 0.5372; 0.7494 0.2498 0.4682; 0.2501 0.7488 0.4679; 0.2478 0.2497 0.4673; 0.7478 0.7487 0.4673; 0.7553 0.0030 0.3980; 0.2483 0.9983 0.3979; 0.7439 0.4962 0.3977; 0.2537 0.5011 0.3974; 0.4974 0.0090 0.3298; 0.9935 0.5068 0.3296; 0.9962 0.9856 0.3264; 0.4955 0.4842 0.3249"}}, "notes_on_the_results": {"doubts": ["Some of its molecules are on no cation, and can turn at little cost, so its levels and the vacuum's step are those of just one of many nearly tied arrangements."]}, "run_times": ["a crystal's r²SCAN+rVV10 relaxation in VASP, with steps from PET-MAD, 2 runs (6 atoms): 218 to 370 s each on 8 vCPUs (AMD EPYC, Intel Xeon).", "a search of the faces with the learned potential PET-MAD, 5 runs (18 to 108 atoms): 114 to 1,519 s each on 16 vCPUs (AMD EPYC, Intel Xeon).", "a film's r²SCAN+rVV10 relaxation in VASP, with steps from PET-MAD (18 atoms): 314 s on 8 vCPUs (AMD EPYC).", "a film's r²SCAN+rVV10 relaxation in VASP, with steps from PET-MAD, 8 runs (108 atoms): 949 to 2,450 s each on 32 vCPUs (AMD EPYC, Intel Xeon).", "relaxations with the learned potential PET-MAD, 2 runs (108 atoms): 54 to 68 s each on 8 vCPUs (Intel Xeon).", "a film's single points in VASP, in r²SCAN+rVV10, r²SCAN, PBEsol and the LDA, with Bader's charges by critic2 (108 atoms): 2,215 s on 32 vCPUs (AMD EPYC).", "a film's one-shot HSE06 single point in VASP, after one in r²SCAN+rVV10 (108 atoms): 3,167 s on 32 vCPUs (Intel Xeon).", "a crystal's single points in VASP, in r²SCAN+rVV10, r²SCAN, PBEsol and the LDA, with Bader's charges by critic2, 4 runs (6 to 24 atoms): 78 to 479 s each on 8 vCPUs (AMD EPYC).", "a crystal's one-shot HSE06 single point in VASP, after one in r²SCAN+rVV10 (24 atoms): 343 s on 16 vCPUs (AMD EPYC).", "a crystal's one-shot HSE06 single point in VASP, after one in r²SCAN+rVV10, 3 runs (6 atoms): 133 to 351 s each on 8 vCPUs (AMD EPYC).", "a film's single points in VASP, in r²SCAN+rVV10, r²SCAN, PBEsol and the LDA, with Bader's charges by critic2 (18 atoms): 399 s on 8 vCPUs (AMD EPYC).", "a film's one-shot HSE06 single point in VASP, after one in r²SCAN+rVV10 (18 atoms): 326 s on 16 vCPUs (AMD EPYC).", "a film's HSE06 single point in VASP, after one in r²SCAN+rVV10 (18 atoms): 4,119 s on 32 vCPUs (AMD EPYC).", "a crystal's HSE06 single point in VASP, after one in r²SCAN+rVV10 (6 atoms): 1,873 s on 16 vCPUs (AMD EPYC).", "a molecule's r²SCAN+rVV10 relaxation in VASP, and its single points in the other functionals (3 atoms): 457 s on 16 vCPUs (AMD EPYC)."]}